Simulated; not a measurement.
{"formula": "Pr2O3", "space_group": "P-3m1", "property": "relaxed structure and ground state", "method": {"name": "revPBE", "program": "our DFT code", "in_general": "The crystal is relaxed with density functional theory in our DFT code, a plane-wave PAW code, using revPBE, a GGA functional, with spin. DFT starts from a learned potential's guess (PET-MAD or PET-OMat) where that lies near the starting structure, and from the starting structure too where the guess goes far. A few collinear magnetic orders are tried wherever a moment survives, and the relaxation keeps the starting symmetry unless such an order lowers it. All this is at 0 K, for perfectly ordered crystals, without zero-point energy, spin–orbit coupling, a Hubbard U or long-range dispersion forces.", "caveats": ["Holding 4f in the core can leave false steps in formation energy against La and Lu, which keep it in the valence. We haven't measured them in revPBE. A frozen 4f shell overstates the lanthanides' contraction. In our r²SCAN tests against measured cells, insulators' volumes were typically 2% too large with Pr or Nd and 1 to 2% too small with Dy to Tm, against 0.5% too large with Y, La or Lu.", "A structure of 1926 has it in P321. This is the accepted one, in P-3m1.", "Our PAW files hold the 4f electrons of Pr in the core, as those of a trivalent ion, so its 4f moments and levels are left out unless a method treats that shell by name."]}, "notes": ["Pr is calculated as trivalent, with its 4f electrons held in the core, so their moment and levels are left out. Its PAW file is pslibrary's, regenerated by Quantum ESPRESSO 7.5's atomic code with an added f projector that was set by agreement with VASP.", "Holding 4f in the core can leave false steps in formation energy against La and Lu, which keep it in the valence. We haven't measured them in revPBE. A frozen 4f shell overstates the lanthanides' contraction. In our r²SCAN tests against measured cells, insulators' volumes were typically 2% too large with Pr or Nd and 1 to 2% too small with Dy to Tm, against 0.5% too large with Y, La or Lu."], "values": {"volume_Å3_per_atom": 16.59, "density_g_per_cm3": 6.6, "formation_energy_eV_per_atom": -3.083, "band_gap_eV": 3.78, "least_direct_gap_eV": 4.17, "magnetic_order_without_4f_moments": "none"}, "structure": {"cell": {"a": 3.925, "c": 6.216}, "sites": [["Pr", "2d", "1/3", "2/3", 0.2497], ["O", "1a", 0, 0, 0], ["O", "2d", "1/3", "2/3", 0.6442]], "relaxed_in": "revPBE", "starting_structure": "a calculated one from the Materials Project", "before_relaxation": {"space_group": "P-3m1", "cell": {"a": 3.889, "c": 6.059}, "sites": [["Pr", "2d", "1/3", "2/3", 0.2472], ["O", "1a", 0, 0, 0], ["O", "2d", "1/3", "2/3", 0.6455]]}}, "notes_on_the_results": {"notes": ["Relaxed Pr₂O₃: space group P-3m1, 5 atoms in the primitive cell, 16.59 Å³ per atom, 6.60 g/cm³", "Neighbours: Pr has 7 O (3 at 2.36, 1 at 2.45 and 3 at 2.75 Å). O1 has 6 Pr at 2.75 Å. O2 has 4 Pr (3 at 2.36 and 1 at 2.45 Å). The shortest Pr–Pr distance is 3.84 Å.", "Formation energy: −3.083 eV per atom, from double hcp Pr (space group P6_3/mmc) and O₂ molecules.", "Magnetism: no moments survive from a start with parallel spins. Pr's 4f moment is left out, since its 4f electrons are held in the core.", "Band gap (revPBE): 3.78 eV, indirect, from Γ to K. The least direct gap is 4.17 eV, at K."]}, "run_times": {"this_calculation": ["Our DFT code, revPBE single point, 2 runs (5 atoms): 3 s (144 k-points, spin-polarised) and 6 s (450 k-points) on 4 vCPUs.", "Our DFT code, revPBE relaxation (5 atoms, 144 k-points, 7 steps): 6 s on 4 vCPUs (AMD EPYC).", "Our DFT code, revPBE single point with band energies, 2 runs (5 atoms, 144 k-points): 4 s (bands at 100 k-points) and 4 s (bands at 8 k-points) on 4 vCPUs.", "Together these used 92 vCPU-seconds."]}}